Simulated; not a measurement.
{"layers_of": "CN", "formula": "CN", "series": "Only the coverage changes.", "face": "β-Mo₂N(001)", "about": "Part of a network of reactions for the thermal atomic layer deposition of Mo2N on itself. The slab was cut from the crystal at rev-vdW-DF2's lattice (a = 4.244, c = 7.987 Å), and is 10.3 Å thick, with its lowest 67% of atoms held and Mo and N outermost. In rev-vdW-DF2 it had the lowest surface energy of 12 endings with the film's own formula, of 8 low-index faces that aren't polar, each in its smallest cell. In rev-vdW-DF2's tests of this slab with Cl, CO and an adatom, a finer k-mesh than the energies' moved an energy of adsorption by up to 0.03 eV (1.3%), a wider cell (where the site was the same) by 0.01 eV (0.4%), and more held layers by 0.01 eV (0.6%), where the percentages are of those energies' mean size. In rev-vdW-DF2 3.5% of the bulk crystal's phonon modes are imaginary, down to 125i cm⁻¹, so it may distort, though this slab didn't. By that functional's static energies this ending would take up more N wherever the film is stable, so a lone fragment here binds to a face that would probably be partly covered. Vibrations are taken on a rigid slab, so by the reduced mass the stretch of a bond to one of its N, other than H's, can be a quarter or more too low. The film is taken to be this form of the crystal, though it may grow in another, or be amorphous.", "method": "Plane-wave PAW DFT in our DFT code. rev-vdW-DF2 made the structures and vibrations, from starts that learned potentials proposed, and r²SCAN+rVV10, optB88-vdW and RPBE are single points on those structures. optB88-vdW is close kin to rev-vdW-DF2, so their agreement shows little. RPBE has no dispersion, so it binds large fragments too weakly, to the slab and to each other. A star marks what is adsorbed. Energies are electronic, with no zero-point energy unless they say so. PET-MAD ran with D3 dispersion. The slab is Mo72N36, with its lowest 72 atoms held, in a cell of 1.08 nm² by 27.5 Å, with a dipole correction. Its k-mesh is 2×2 shifted for structures and 3×3 shifted for energies, which are extrapolated from a Gaussian smearing of 0.2 eV. Each energy had a search for lower electronic states. rev-vdW-DF2's also tested for a magnet, and the other methods have spin only where it found one. Each layer is the lowest that was found with every copy whole and touching the slab, and with no atom of the slab over about 1.8 Å from its site. It has to repeat with the cell, so an order that doesn't fit is missed. Copies may not come within bonding distance, of about 1.25 single bonds, except by metal, Si or B atoms, or as bare P. Nothing here tests a layer against breaking up, or against a compound of the film.", "known_errors": ["Against 9 binding energies of H, O and small molecules on Ru, Rh and Ir, derived from measurements, the mean absolute error was 0.33 eV (29% of the mean size) in rev-vdW-DF2, 0.49 (43%) in r²SCAN+rVV10, 0.33 (29%) in optB88-vdW and 0.29 (25%) in RPBE. In rev-vdW-DF2, all of them were too strong. RPBE's error is mostly that of NH₃ and two alkanes, which it binds too weakly or not at all. In rev-vdW-DF2, 7 differences between them of over 0.2 eV (0.61 on average) were 25% off, and 100% had the right sign. So rev-vdW-DF2 missed our pass mark (0.2 eV and 25%, with differences under 50% off and 85% right in sign). Trends between faces are barely tested. No measured case had a halogen, a precursor or a large ligand, or was on Mo or a compound.", "Against the 7 densest layers seen in vacuum on Ru and Rh, the mean absolute error was 0.10 of a layer (17% of the mean size) in rev-vdW-DF2, 0.14 (23%) in r²SCAN+rVV10, 0.10 (17%) in optB88-vdW and 0.08 (14%) in RPBE. Ours end where one more molecule binds by under 30 kT, partly at assumed temperatures, and Cl's and Br's were 56% and 31% too dense in rev-vdW-DF2, though slow sticking may limit the measured ones. Against 2 measured falls of binding with coverage on Ru, the mean absolute error was 0.18 eV (41% of the mean size) in rev-vdW-DF2, 0.15 (34%) in r²SCAN+rVV10, 0.18 (40%) in optB88-vdW and 0.07 (16%) in RPBE. So rev-vdW-DF2 met our pass mark (20% in the layers, and 0.2 eV and 50% in the falls). No measured case was of a large ligand, or on Mo or a compound.", "For 42 random fragments and faces, a search twice as long from another seed differed by 0.010 eV a copy on average over 216 counts (4% of their mean change with coverage), and 0.24 at worst, where no atom of the slab had moved by over 0.8 Å. Where one had, it was 0.037 eV a copy on average over 69 counts (11% of their mean change with coverage), and 0.23 at worst.", "In 54 random cases with no spin in the narrower cells, VASP's r²SCAN+rVV10 gave the changes in a copy's mean energy with coverage within 0.011 eV of this program's on average (2.4% of their mean size), and 0.05 eV at worst."], "search": "At each count the learned potential PET-MAD began 48 to 128 relaxations, of ordered and random arrangements and of changes to the lowest. Another learned potential also ranked the lowest, with short anneals. DFT relaxed up to 4 of each count, and a lower one may exist.", "reaction": "CH4(g) + NH3(g) → CN* + 3.5 H2(g)", "how_to_read": "A further copy's energy is the mean for those added since the row before. Structures have z from the clean slab's highest atom. Only the last listed copy vibrates, with everything else still, and it needn't be a typical one.", "clean_face_in_rev-vdW-DF2": {"sides_Å": [[12.0, 0.0], [-3.0, 9.0]], "repeats_of_its_smallest_cell": 6, "work_function_eV": 4.15, "highest_atoms_Å": "Mo 4.51 4.50 -2.17; Mo 7.51 1.50 -2.17; Mo -1.49 4.50 -2.17; Mo 1.51 1.50 -2.17; Mo 1.51 7.50 -2.16; Mo 7.51 7.50 -2.17; N 6.01 6.00 -2.27; N 9.01 3.00 -2.27; N 0.01 6.00 -2.27; N 3.01 3.00 -2.27; N 6.01 0.00 -2.26; N 0.01 0.00 -2.27; Mo 7.51 4.50 -2.06; Mo 10.51 1.50 -2.06; Mo 1.51 4.50 -2.06; Mo 4.51 1.50 -2.06; Mo 4.51 7.50 -2.06; Mo -1.49 7.50 -2.06; Mo 6.01 3.00 -0.35; Mo 9.01 0.00 -0.34; Mo 0.01 3.00 -0.35; Mo 3.01 0.00 -0.35; Mo 3.01 6.00 -0.34; Mo 9.01 6.00 -0.34; N 4.51 4.50 0.00; N 7.51 1.50 0.00; N -1.49 4.50 0.00; N 1.51 1.50 0.00; N 1.51 7.50 0.00; N 7.51 7.50 0.00; Mo 6.01 6.00 -0.27; Mo 9.01 3.00 -0.27; Mo 0.01 6.00 -0.27; Mo 3.01 3.00 -0.27; Mo 6.01 0.00 -0.27; Mo 0.01 0.00 -0.27"}, "layers": [{"copies": 1, "per_nm²": 0.9, "each_further_copy_eV": {"rev-vdW-DF2": 1.07, "r²SCAN+rVV10": 1.3, "optB88-vdW": 1.07, "RPBE": 1.82, "range": "0.75 eV, 57% of their mean size (0.23 eV without RPBE)", "signs": "agree"}, "in_rev-vdW-DF2": {"copies_by_their_bonds": {"C to 4 Mo; N to 2 Mo": 1}, "bonds_to_the_slab_Å": {"C–Mo": "2.16 to 2.42", "N–Mo": "2.14 to 2.16"}, "mean_bader_charge_e": -1.25, "work_function_eV": 4.45, "largest_move_of_a_slab_atom_Å": 0.19, "the_last_copy's_wavenumbers_cm-1": "258 315 337 390 425 1358", "structure_Å": "C 1.30 4.49 0.78; N 2.48 4.49 1.31"}}, {"copies": 2, "per_nm²": 1.9, "each_further_copy_eV": {"rev-vdW-DF2": 1.19, "r²SCAN+rVV10": 1.39, "optB88-vdW": 1.17, "RPBE": 1.93, "range": "0.76 eV, 54% of their mean size (0.22 eV without RPBE)", "signs": "agree"}, "mean_of_all_copies_eV": {"rev-vdW-DF2": 1.13, "r²SCAN+rVV10": 1.34, "optB88-vdW": 1.12, "RPBE": 1.88}, "in_rev-vdW-DF2": {"copies_by_their_bonds": {"C to 4 Mo; N to 2 Mo": 2}, "bonds_to_the_slab_Å": {"C–Mo": "2.15 to 2.43", "N–Mo": "2.14 to 2.18"}, "to_the_nearest_other_copy_Å": "3.52", "mean_bader_charge_e": -1.25, "work_function_eV": 4.71, "largest_move_of_a_slab_atom_Å": 0.27, "the_last_copy's_wavenumbers_cm-1": "293 318 352 393 434 1353", "structure_Å": "C 1.51 4.63 0.75; N 1.62 3.49 1.33; C 10.76 1.53 0.76; N 9.59 1.54 1.32"}}, {"copies": 4, "per_nm²": 3.7, "each_further_copy_eV": {"rev-vdW-DF2": 1.28, "r²SCAN+rVV10": 1.47, "optB88-vdW": 1.27, "RPBE": 2.04, "range": "0.77 eV, 51% of their mean size (0.20 eV without RPBE)", "signs": "agree"}, "mean_of_all_copies_eV": {"rev-vdW-DF2": 1.21, "r²SCAN+rVV10": 1.4, "optB88-vdW": 1.19, "RPBE": 1.96}, "in_rev-vdW-DF2": {"copies_by_their_bonds": {"C to 4 Mo; N to 2 Mo": 4}, "bonds_to_the_slab_Å": {"C–Mo": "2.15 to 2.44", "N–Mo": "2.15 to 2.21"}, "to_the_nearest_other_copy_Å": "3.40", "mean_bader_charge_e": -1.2, "work_function_eV": 5.38, "largest_move_of_a_slab_atom_Å": 0.29, "the_last_copy's_wavenumbers_cm-1": "280 322 343 375 409 1383", "structure_Å": "C 10.49 1.78 0.77; N 10.51 0.63 1.34; C 4.49 1.78 0.77; N 4.51 0.63 1.34; C 1.33 4.43 0.77; N 2.49 4.47 1.34; C 7.34 4.43 0.77; N 8.49 4.47 1.34"}}, {"copies": 6, "per_nm²": 5.6, "each_further_copy_eV": {"rev-vdW-DF2": 1.97, "r²SCAN+rVV10": 2.14, "optB88-vdW": 1.78, "RPBE": 2.63, "range": "0.85 eV, 40% of their mean size (0.36 eV without RPBE)", "signs": "agree"}, "mean_of_all_copies_eV": {"rev-vdW-DF2": 1.46, "r²SCAN+rVV10": 1.65, "optB88-vdW": 1.39, "RPBE": 2.18}, "in_rev-vdW-DF2": {"copies_by_their_bonds": {"C to 2 Mo; N to 2 Mo": 2, "C to 4 Mo; N to 2 Mo": 2, "C to 4 Mo; N to 1 Mo": 2}, "bonds_to_the_slab_Å": {"C–Mo": "2.10 to 2.70", "N–Mo": "2.21 to 2.39"}, "to_the_nearest_other_copy_Å": "2.99 to 3.30", "mean_bader_charge_e": -0.96, "work_function_eV": 5.71, "largest_move_of_a_slab_atom_Å": 0.37, "the_last_copy_is_bonded": "C to 4 Mo; N to 1 Mo", "the_last_copy's_wavenumbers_cm-1": "136 203 319 340 380 1790", "structure_Å": "C 7.93 4.71 1.15; N 7.35 3.67 1.42; C 1.93 4.71 1.15; N 1.35 3.67 1.42; C 4.40 7.44 0.75; N 4.43 8.57 1.35; C -1.60 7.44 0.75; N -1.58 8.57 1.35; C 4.65 1.31 0.99; N 3.82 1.99 1.55; C 10.65 1.31 0.99; N 9.82 2.00 1.55"}}, {"copies": 8, "per_nm²": 7.4, "each_further_copy_eV": {"rev-vdW-DF2": 2.89, "r²SCAN+rVV10": 3.2, "optB88-vdW": 2.78, "RPBE": 3.62, "range": "0.84 eV, 27% of their mean size (0.42 eV without RPBE)", "signs": "agree"}, "mean_of_all_copies_eV": {"rev-vdW-DF2": 1.82, "r²SCAN+rVV10": 2.04, "optB88-vdW": 1.74, "RPBE": 2.54}, "in_rev-vdW-DF2": {"copies_by_their_bonds": {"C to 4 Mo; N to 2 Mo": 4, "C to 2 Mo; N to 1 Mo": 4}, "bonds_to_the_slab_Å": {"C–Mo": "2.09 to 2.57", "N–Mo": "2.18 to 2.38"}, "to_the_nearest_other_copy_Å": "2.80 to 3.02", "mean_bader_charge_e": -0.8, "work_function_eV": 6.51, "largest_move_of_a_slab_atom_Å": 0.41, "the_last_copy_is_bonded": "C to 4 Mo; N to 2 Mo", "the_last_copy's_wavenumbers_cm-1": "198 238 356 382 403 1634", "structure_Å": "C 4.57 1.58 0.74; N 4.51 0.45 1.32; C 10.57 1.58 0.74; N 10.51 0.45 1.32; C 1.21 5.84 1.51; N 2.33 5.95 1.89; C 7.21 5.84 1.51; N 8.33 5.95 1.89; C 7.31 3.04 1.50; N 8.39 2.92 1.99; C 1.31 3.04 1.50; N 2.38 2.92 1.99; C -1.28 7.47 0.84; N -1.53 8.54 1.39; C 4.72 7.47 0.84; N 4.47 8.54 1.39"}}, {"copies": 9, "per_nm²": 8.3, "each_further_copy_eV": {"rev-vdW-DF2": 3.32, "r²SCAN+rVV10": 3.7, "optB88-vdW": 3.33, "RPBE": 3.69, "range": "0.38 eV, 11% of their mean size (0.38 eV without RPBE)", "signs": "agree"}, "mean_of_all_copies_eV": {"rev-vdW-DF2": 1.99, "r²SCAN+rVV10": 2.22, "optB88-vdW": 1.91, "RPBE": 2.67}, "in_rev-vdW-DF2": {"copies_by_their_bonds": {"C to 4 Mo; N to 2 Mo": 4, "C to 1 Mo": 2, "C to 2 Mo; N to 1 Mo": 2, "C to 5 Mo; N to 2 Mo": 1}, "bonds_to_the_slab_Å": {"C–Mo": "2.04 to 2.51", "N–Mo": "2.12 to 2.33"}, "to_the_nearest_other_copy_Å": "2.51 to 2.85", "mean_bader_charge_e": -0.85, "work_function_eV": 7.73, "largest_move_of_a_slab_atom_Å": 0.46, "the_last_copy_is_bonded": "C to 1 Mo", "the_last_copy's_wavenumbers_cm-1": "78 106 309 345 386 2124", "structure_Å": "C 10.36 1.59 0.69; N 11.44 1.46 1.35; C 1.47 4.49 0.59; N 1.68 3.49 1.33; C 7.48 4.51 0.64; N 7.53 3.39 1.25; C 0.14 6.05 2.04; N 0.22 6.17 3.20; C -1.49 7.50 0.20; N -1.47 8.41 1.15; C 4.22 8.90 1.48; N 5.33 8.99 1.89; C 4.83 6.14 1.57; N 3.71 6.14 1.96; C 4.69 1.43 0.76; N 3.63 1.57 1.41; C 8.94 6.08 1.99; N 8.78 6.16 3.14"}}, {"copies": 11, "per_nm²": 10.2, "mean_of_all_copies_eV": {"rev-vdW-DF2": 2.36, "r²SCAN+rVV10": 2.63, "optB88-vdW": 2.27, "RPBE": 3.01}, "in_rev-vdW-DF2": {"copies_by_their_bonds": {"C to 4 Mo; N to 2 Mo": 4, "C to 2 Mo; N to 1 Mo": 3, "C to 1 Mo": 3, "C to 5 Mo; N to 3 Mo": 1}, "bonds_to_the_slab_Å": {"C–Mo": "2.02 to 2.46", "N–Mo": "2.03 to 2.37"}, "to_the_nearest_other_copy_Å": "2.40 to 2.96", "mean_bader_charge_e": -0.87, "work_function_eV": 8.07, "largest_move_of_a_slab_atom_Å": 1.71, "the_last_copy_is_bonded": "C to 1 Mo", "the_last_copy's_wavenumbers_cm-1": "66 96 281 317 406 2089", "structure_Å": "C -1.26 7.46 0.69; N -2.42 7.49 1.26; C 4.46 7.36 0.74; N 4.36 8.52 1.29; C 1.41 3.22 1.49; N 2.49 3.07 1.98; C 9.43 4.96 1.95; N 9.51 4.29 2.92; C 6.46 6.71 2.18; N 6.78 7.11 3.24; C 7.53 4.47 0.00; N 6.70 4.30 1.17; C 0.00 9.01 2.02; N 0.03 8.96 3.19; C 4.38 1.48 0.55; N 5.47 1.51 1.24; C 1.35 5.88 1.53; N 2.45 5.96 1.97; C 10.43 1.57 -0.12; N 10.26 2.16 1.00; C 7.55 2.23 3.00; N 7.16 1.72 3.99"}}, {"copies": 12, "per_nm²": 11.1, "mean_of_all_copies_eV": {"rev-vdW-DF2": 2.52, "r²SCAN+rVV10": 2.8, "optB88-vdW": 2.42, "RPBE": 3.16}, "in_rev-vdW-DF2": {"copies_by_their_bonds": {"C to 1 Mo": 4, "C to 4 Mo; N to 2 Mo": 4, "C to 5 Mo; N to 2 Mo": 2, "C to 2 Mo": 1, "C to 2 Mo; N to 1 Mo": 1}, "bonds_to_the_slab_Å": {"C–Mo": "2.04 to 2.50", "N–Mo": "2.02 to 2.43"}, "to_the_nearest_other_copy_Å": "2.47 to 2.78", "mean_bader_charge_e": -0.82, "work_function_eV": 8.65, "largest_move_of_a_slab_atom_Å": 1.23, "the_last_copy_is_bonded": "C to 1 Mo", "the_last_copy's_wavenumbers_cm-1": "83 116 296 365 396 2103", "structure_Å": "C 9.20 5.95 1.96; N 9.32 5.79 3.12; C 1.52 4.49 0.35; N 1.43 5.61 1.03; C 10.52 1.53 0.62; N 9.48 1.71 1.32; C -1.50 7.56 0.09; N -0.44 7.55 0.95; C 6.62 2.20 2.11; N 6.90 1.72 3.14; C 0.13 0.05 1.98; N 0.36 0.08 3.13; C 7.58 4.48 0.63; N 6.50 4.66 1.29; C 3.56 4.26 1.80; N 3.79 5.27 2.36; C 2.25 8.32 2.67; N 1.72 7.86 3.61; C 4.52 1.45 1.05; N 3.29 1.55 1.41; C 4.77 7.32 0.90; N 4.98 8.31 1.66; C 0.03 3.16 1.93; N 0.04 3.37 3.08"}}, {"copies": 14, "per_nm²": 13.0, "mean_of_all_copies_eV": {"rev-vdW-DF2": 2.78, "r²SCAN+rVV10": 3.06, "optB88-vdW": 2.67, "RPBE": 3.44}, "in_rev-vdW-DF2": {"copies_by_their_bonds": {"C to 1 Mo": 6, "C to 4 Mo; N to 2 Mo": 3, "C to 2 Mo; N to 1 Mo": 2, "C to 5 Mo; N to 3 Mo": 2, "C to 5 Mo; N to 2 Mo": 1}, "bonds_to_the_slab_Å": {"C–Mo": "2.02 to 2.43", "N–Mo": "2.05 to 2.49"}, "to_the_nearest_other_copy_Å": "2.22 to 2.83", "mean_bader_charge_e": -0.82, "work_function_eV": 8.7, "largest_move_of_a_slab_atom_Å": 1.53, "the_last_copy_is_bonded": "C to 1 Mo", "the_last_copy's_wavenumbers_cm-1": "107 138 301 378 418 2067", "structure_Å": "C 3.19 4.99 2.11; N 3.35 6.11 2.46; C 2.14 2.47 2.58; N 1.76 1.76 3.44; C 8.91 2.75 1.92; N 9.01 2.60 3.08; C 0.85 7.42 2.78; N 1.19 7.98 3.75; C 1.29 4.83 -0.05; N 0.79 4.37 1.17; C 8.52 6.98 1.85; N 8.21 7.69 2.73; C 4.49 7.47 0.74; N 5.67 7.40 1.25; C -1.84 5.49 1.93; N -1.07 5.48 2.84; C -1.33 7.36 -0.04; N -1.11 8.17 1.09; C 10.52 1.43 0.00; N 11.33 1.47 1.07; C 4.54 1.55 0.02; N 4.23 0.80 1.05; C 7.59 4.63 0.81; N 6.46 4.73 1.38; C 5.40 2.83 2.04; N 5.01 2.81 3.15; C 6.65 0.22 2.19; N 7.05 0.32 3.30"}}, {"copies": 16, "per_nm²": 14.8, "mean_of_all_copies_eV": {"rev-vdW-DF2": 3.13, "r²SCAN+rVV10": 3.43, "optB88-vdW": 3.03, "RPBE": 3.84}, "in_rev-vdW-DF2": {"copies_by_their_bonds": {"C to 1 Mo": 8, "C to 4 Mo; N to 2 Mo": 4, "C to 2 Mo; N to 1 Mo": 2, "C to 5 Mo; N to 2 Mo": 2}, "bonds_to_the_slab_Å": {"C–Mo": "2.01 to 2.47", "N–Mo": "2.06 to 2.48"}, "to_the_nearest_other_copy_Å": "2.18 to 2.48", "mean_bader_charge_e": -0.65, "work_function_eV": 9.28, "largest_move_of_a_slab_atom_Å": 0.84, "the_last_copy_is_bonded": "C to 1 Mo", "the_last_copy's_wavenumbers_cm-1": "148 186 318 354 393 2083", "structure_Å": "C 5.11 5.46 1.77; N 4.22 5.33 2.54; C -0.89 5.46 1.77; N -1.79 5.33 2.54; C 6.83 0.39 2.00; N 7.13 0.38 3.14; C 0.83 0.39 2.00; N 1.13 0.38 3.14; C 4.58 1.49 0.61; N 4.60 0.39 1.26; C 10.58 1.49 0.61; N 10.60 0.39 1.26; C 8.25 6.81 2.22; N 7.71 7.08 3.23; C 2.25 6.81 2.22; N 1.70 7.07 3.22; C 1.51 4.55 -0.11; N 2.09 4.47 1.05; C 7.51 4.55 -0.11; N 8.10 4.47 1.05; C 4.52 7.70 0.82; N 5.72 7.67 1.28; C -1.48 7.70 0.81; N -0.29 7.67 1.28; C 3.16 2.56 2.18; N 3.19 2.38 3.35; C 9.17 2.56 2.18; N 9.19 2.39 3.35; C 0.09 3.05 1.80; N 0.20 3.15 2.96; C 6.09 3.05 1.80; N 6.20 3.14 2.96"}}], "denser_layers": "The search stopped once further copies bound over 3.5 eV more weakly than a lone one on PET-MAD. Beyond 14 in the cell further copies bind over 3.5 eV more weakly than a lone one in rev-vdW-DF2, so those rows are forced packings. A real layer may saturate well before that, or take up more by rebuilding the face further.", "lower_structures": ["In rev-vdW-DF2, with 16 in the cell, a start in which two copies came within bonding distance ended 4.33 eV a cell lower, so that layer is at best metastable."], "whether_the_methods_agree_on_further_copies": {"margin_eV": 0.05, "on_each_member's_sign": {"agree": 6, "disagree": 0}, "on_each_pair's_order": {"agree": 15, "disagree": 0}}, "doubts": ["Some of these results are doubtful; see the notes after them."], "notes_on_the_results": {"doubts": ["With 11, 12, 14, 16 in the cell, atoms of the slab move by up to 1.7 Å, which the listed structures don't show. So those energies include a lifting of atoms or a rebuilding of the face, which wasn't searched for itself. They can lie several eV a cell above the lowest, so no further copy's energy is listed between such a row and the next."]}, "run_times": ["a search for a fragment's layers with the learned potential PET-MAD (140 atoms): 11,452 s on 16 vCPUs (Intel Xeon).", "anneals by molecular dynamics, and relaxations with a learned potential, and not DFT, 10 runs (110 to 140 atoms): 110 to 170 s each on one shared H100.", "relaxations with a learned potential, and not DFT, 10 runs (110 to 140 atoms): 1 to 4 s each on one shared H100.", "rev-vdW-DF2 relaxation of a slab in our DFT code, 39 runs (108 to 140 atoms): 56 to 1,774 s each on 16 vCPUs (AMD EPYC, Intel Xeon).", "rev-vdW-DF2 single point on a slab in our DFT code, with a search for lower electronic states, 12 runs (108 to 140 atoms): 31 to 1,546 s each on 16 vCPUs (AMD EPYC, Intel Xeon).", "r²SCAN+rVV10 single point on a slab in our DFT code, with a search for lower electronic states, 11 runs (108 to 140 atoms): 220 to 599 s each on 16 vCPUs (AMD EPYC, Intel Xeon).", "optB88-vdW single point on a slab in our DFT code, with a search for lower electronic states, 11 runs (108 to 140 atoms): 76 to 317 s each on 16 vCPUs (AMD EPYC, Intel Xeon).", "RPBE single point on a slab in our DFT code, with a search for lower electronic states, 11 runs (108 to 140 atoms): 61 to 352 s each on 16 vCPUs (AMD EPYC, Intel Xeon).", "rev-vdW-DF2 force constants of an adsorbate by finite differences in our DFT code, 10 runs (110 to 140 atoms): 238 to 675 s each on 16 vCPUs (AMD EPYC, Intel Xeon)."]}